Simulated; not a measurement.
{"formula": "Y2VZnN", "space_group": "P4/mmm", "property": "magnetic ground state among collinear orders", "method": {"name": "r²SCAN", "program": "dft", "known_error": "On metals of V to Ni other than oxides and halides in our tests, it told rightly whether a magnet has a net moment or is an antiferromagnet in 82 of 96, made strong magnets' net moments 14% too large on average, and gave moments to 13 of 22 that have no magnetic order. Its competing phases and elements may have used any of our builds. Put on one zero, their energies agreed within 0.13 meV per atom in nine of ten, but about one magnetic run in fifty ended in another state."}, "notes": ["The moments are spins alone, and a site's is that within a sphere whose radius is about 0.4 of its atom's shortest bond.", "Moments that are too large can reverse the polarisation's sign, as they do in iron.", "In our tests r²SCAN made most magnetic metals' net moments too large, a few by over half. A weak moment can be several times too large, and even a large one may not be real."], "caution": "Some of these results are doubtful; see the notes after them.", "values": {"magnetic_order": "ferromagnetic", "kind_of_order_is_decided_in_this_method": true, "net_moment_μB_per_formula_unit": 2.25, "magnetisation_T": 0.28, "site_moments_μB": {"V": 1.5, "Zn": -0.1, "N": -0.14}, "spin_polarisation_at_fermi_level_percent": -26, "list_of_orders": [{"order": "parallel spins", "energy_meV_per_magnetic_atom": 0}, {"order": "spins opposed in none of the V–V pairs at 3.87 Å and 1/4 at 4.91 Å", "energy_meV_per_magnetic_atom": 38}, {"order": "spins opposed in none of the V–V pairs at 3.87 Å and all at 4.91 Å", "energy_meV_per_magnetic_atom": 62}, {"order": "spins opposed in none of the V–V pairs at 3.87 Å and half at 4.91 Å", "energy_meV_per_magnetic_atom": 86}, {"order": "spins opposed in all of the V–V pairs at 3.87 Å and all at 4.91 Å", "energy_meV_per_magnetic_atom": 248}]}, "structure": {"cell": {"a": 4.91, "c": 3.871}, "sites": [["Y", "2e", 0, 0.5, 0.5], ["V", "1a", 0, 0, 0], ["Zn", "1c", 0.5, 0.5, 0], ["N", "1b", 0, 0, 0.5]], "relaxed_in": "r²SCAN", "starting_structure": "a calculated one from the Alexandria database"}, "ground_state": {"method": "r²SCAN", "program": "dft", "energy_above_hull_meV_per_atom": 60}, "notes_on_the_results": {"notes": ["By their coarse meshes of k-points, the list's energies can be several meV off.", "The polarisation is averaged over about 0.1 eV, and is negative since it favours the minority spin.", "The pairs that N bridges at over 140° are V–N–V at 3.87 Å (180°).", "This is the lowest state found from eight collinear starts. The list's distances and energies, per V, are from rougher runs with fewer k-points, on the structure relaxed from parallel spins. With the full k-points, and relaxed only where that promised a gain, the best other state of short period (spins opposed in none of the pairs at 3.87 Å and all at 4.91 Å) lies 65 meV per V higher. An order that turns over less often, as with two layers up and two down, or unevenly, as with one spin in four, lies closer to parallel spins, at +38 meV per V in the rougher runs, but isn't counted as the best other state. The list leaves out further states, from +240 up."]}}